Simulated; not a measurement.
{"formula": "LaAgSn", "space_group": "Pnma", "property": "Mössbauer parameters", "of": {"nucleus": "119Sn"}, "method": {"name": "r²SCAN", "program": "dft", "known_error": "In our tests its isomer shifts missed 27 measured ones by 0.12 mm/s on average, and its splittings were typically a quarter off, and too large for tin(II)."}, "notes": ["The parameters are for atoms at rest. Velocities are for the γ ray of 23.87 keV. The splitting has the sign of eQVzz, for the excited level's tabulated quadrupole moment Q of −132 mb (Stone, IAEA, INDC(NDS)-0833, 2021).", "The isomer shift is against CaSnO₃ or SnO₂, from the density at the nucleus by a straight line that is fitted to the measured shifts of 27 sites. How well it ranks similar crystals hasn't been tested.", "Spin–orbit coupling is left out, which can move the gradients at and beside Sn. In our tests it moved some heavy elements' by next to nothing, and Bi's in Bi₂Se₃ by over half.", "Where the asymmetry is near 1, the signs and Vzz's axis say little."], "caution": "The crystal's structure or ground state is in some doubt; see the notes after the results.", "structure": {"cell": {"a": 7.946, "b": 4.827, "c": 8.308}, "sites": [["La", "4c", 0.0005, 0.25, 0.2177], ["Ag", "4c", 0.3088, 0.25, 0.9203], ["Sn", "4c", 0.2205, 0.25, 0.5911]], "relaxed_in": "r²SCAN", "starting_structure": "a calculated one from the Open Quantum Materials Database"}, "values": {"sites": {"Sn": {"isomer_shift_mm_per_s": 1.77, "quadrupole_splitting_mm_per_s": -0.56, "Vzz_1e21_V_per_m2": 5.89, "asymmetry": 0.97, "Vzz_axis": "at 63° to its shortest bond (to Ag)"}}}, "ground_state": {"method": "r²SCAN", "program": "dft", "energy_above_hull_meV_per_atom": 16, "magnetic_order": "none"}, "notes_on_the_results": {"notes": ["By Löwdin's projections, Sn's valence shell holds 1.43 s and 3.36 p electrons, of which the p orbital along the axis of Vzz holds 1.09 electrons, and the two across it 1.13 each on average. These counts move charge from anions to cations, so they compare only between sites with like neighbours, and to about 0.03 electron. In our tests an imbalance of under 0.2 electron followed the gradient poorly. In a few test crystals an s electron was worth about +3.6 mm/s of shift, and a p electron −0.4.", "The remaining notes are on the crystal's structure and ground state.", "The crystal lies 16 meV per atom above another structure of this formula, one built by analogy with a form of PrAgSn, in space group P6_3mc."]}, "run_times": {"this_property": ["r²SCAN single point with electric field gradients, 2 runs (12 atoms): 10 s (300 k-points) and 31 s (600 k-points) on 16 vCPUs.", "r²SCAN single point (12 atoms, 300 k-points): 30 s on 16 vCPUs (Intel Xeon).", "Together these used 19 vCPU-minutes."]}}